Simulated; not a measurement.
{"formula": "MgPd6Cu5", "space_group": "Cmmm", "property": "electric field gradients and quadrupole couplings", "method": {"name": "r²SCAN", "program": "dft", "known_error": "In our tests on 74 crystals, 83 quadrupole couplings of various elements lay typically 10% from the measured ones, and within 25% four times in five, though small ones can be far off."}, "caution": "Some of these results are doubtful; see the notes after them.", "values": {"sites": null}, "structure": {"cell": {"a": 4.242, "b": 12.726, "c": 6.014}, "sites": [["Mg", "2a", 0, 0, 0], ["Pd", "4l", 0, 0.5, 0.2546], ["Pd", "8n", 0, 0.1692, 0.2535], ["Cu", "2d", 0, 0, 0.5], ["Cu", "4i", 0, 0.3328, 0], ["Cu", "4j", 0, 0.3355, 0.5]], "relaxed_in": "r²SCAN", "starting_structure": "a calculated one from the Open Quantum Materials Database"}, "ground_state": {"method": "r²SCAN", "program": "dft", "energy_above_hull_meV_per_atom": 0, "magnetic_order": "none"}, "notes_on_the_results": {"notes": ["The gradients are for atoms at rest. Vzz is the tensor's principal value of largest size, in 10²¹ V/m², and η its asymmetry. C_Q is the size of eQVzz/h, for ⁶³Cu, which has spin 3/2 and Q = −220 mb (Stone, IAEA, INDC(NDS)-0833, 2021). A site's number counts its element's sites in the structure's order. None is given as a value, since a gradient at Cu didn't settle.", "At Cu1, Vzz = +0.58 along c and η = 0.43, so ⁶³Cu has C_Q = 3.06 MHz and its NQR line at 1.58 MHz. A coarser mesh of k-points changes it by 15%.", "The gradient at Cu2 didn't settle, since its Vzz of about −0.26 changes by 0.12 on a coarser mesh of k-points.", "The gradient at Cu3 didn't settle, since its Vzz of about −0.18 changes by 0.11 on a coarser mesh of k-points.", "By Löwdin's projections, Cu1's d orbitals hold 9.79 electrons, and dxy + dx²−y² − (dxz + dyz)/2 − dz² is +0.01, with z along the axis of Vzz. These counts move charge from anions to cations, so they compare only between sites with like neighbours, and to about 0.03 electron. A positive imbalance makes Vzz more positive, but uneven p orbitals, which aren't counted, often outweigh it.", "Vzz at other sites: Mg +0.09, Pd1 −2.16, Pd2 +1.73.", "At another element's site that isn't called unsure, a coarser mesh of k-points may change the gradient by up to a quarter, or by 0.04 × 10²¹ V/m² where it is small."]}, "run_times": {"this_property": ["r²SCAN single point with electric field gradients (12 atoms, 1,152 k-points): 26 s on 16 vCPUs (AMD EPYC).", "r²SCAN single point with electric field gradients (12 atoms, 540 k-points): 48 s on 4 vCPUs (AMD EPYC).", "r²SCAN single point (12 atoms, 540 k-points): 67 s on 4 vCPUs (AMD EPYC).", "Together these used 15 vCPU-minutes."]}}